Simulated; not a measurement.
{"formula": "ZrNi", "space_group": "Pnma", "property": "electric field gradients and quadrupole couplings", "method": {"name": "r²SCAN", "program": "our DFT code", "known_error": "In our tests on 74 crystals, 83 quadrupole couplings of various elements lay typically 10% from the measured ones, and within 25% four times in five, though small ones can be far off."}, "notes": ["The gradients are for atoms at rest. Vzz is the tensor's principal value of largest size. A coupling is the size of eQVzz/h, for the isotope's tabulated quadrupole moment Q (Stone, IAEA, INDC(NDS)-0833, 2021).", "The gradient at Ni is less sure than the known error says. In our repeats of gradients over 0.3 × 10²¹ V/m² that passed our other checks, our DFT code's and VASP's sizes differed by over a quarter at 17 of 48 sites of Ni and 12 of 44 of Ir, against 4% of all others."], "caution": "Some of these results are doubtful; see the notes after them.", "values": {"sites": {"Zr": {"Vzz_1e21_V_per_m2": 5.88, "asymmetry": 0.82, "isotope": "91Zr", "quadrupole_coupling_size_MHz": 25.0, "highest_NQR_line_MHz": 6.82}, "Ni": {"Vzz_1e21_V_per_m2": -4.12, "asymmetry": 0.81, "Vzz_axis": "along b", "isotope": "61Ni", "quadrupole_coupling_size_MHz": 16.1, "highest_NQR_line_MHz": 8.91}}}, "structure": {"cell": {"a": 6.302, "b": 4.152, "c": 5.063}, "sites": [["Zr", "4c", 0.1827, 0.25, 0.1415], ["Ni", "4c", 0.0395, 0.25, 0.6417]], "relaxed_in": "r²SCAN", "starting_structure": "a calculated one from the Alexandria database"}, "ground_state": {"method": "r²SCAN", "program": "our DFT code", "energy_above_hull_meV_per_atom": 11, "magnetic_order": "none"}, "notes_on_the_results": {"notes": ["By Löwdin's projections, Ni's d orbitals hold 8.80 electrons, and dxy + dx²−y² − (dxz + dyz)/2 − dz² is +0.01, with z along the axis of Vzz. These counts move charge from anions to cations, so they compare only between sites with like neighbours, and to about 0.03 electron. A positive imbalance makes Vzz more positive, but uneven p orbitals, which aren't counted, often outweigh it.", "At Zr, a coarser mesh of k-points may change the gradient by up to a quarter, or by 0.04 × 10²¹ V/m² where it is small.", "Where the asymmetry is near 1, Vzz's sign and axis say little.", "The remaining notes are on the crystal's structure and ground state.", "The crystal lies 11 meV per atom above another structure of this formula, a measured one (COD 2310219) in space group Cmcm."]}, "run_times": {"this_property": ["Our DFT code, r²SCAN single point with electric field gradients, 2 runs (8 atoms): 14 s (1,386 k-points) and 25 s (3,000 k-points) on 16 vCPUs (AMD EPYC).", "Our DFT code, r²SCAN single point (8 atoms, 648 k-points): 34 s on 4 vCPUs (AMD EPYC).", "Together these used 13 vCPU-minutes."]}}